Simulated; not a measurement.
{"formula": "LaAgTe2", "space_group": "P2_1/c", "property": "spin–orbit splittings at the band edges", "method": {"name": "r²SCAN with spin–orbit coupling", "program": "dft", "known_error": "In our tests on 11 semiconductors with no atom heavier than tellurium, r²SCAN's split-off energies were typically 5% under the measured ones (in Carrier and Wei, arXiv:cond-mat/0403409), while its gaps are usually too narrow, and its spin splittings have had only one test against measurement (Sakano et al., arXiv:1205.3005)."}, "notes": ["The bands, and so the gap, were made self-consistent with spin–orbit coupling, with no atom moved.", "The crystal has an inversion, which with time reversal keeps every level twofold, so no band's spins are split.", "Coordinates of k are in the reciprocal axes of the conventional cell.", "The remaining notes are on the crystal's structure and ground state.", "r²SCAN+rVV10 puts Cu's and Ag's filled d levels too high, so such a compound's gap is typically 0.6 to 1.1 eV too narrow, and can close.", "With spin–orbit coupling a gap in r²SCAN+rVV10 is usually too narrow, so it needn't be nearer the real one than the gap without."], "structure": {"cell": {"a": 8.012, "b": 8.716, "c": 8.476, "beta": 114.6}, "sites": [["Ag", "4e", 0.2428, 0.2151, 0.3436], ["La", "4e", 0.2474, 0.631, 0.5131], ["Te", "4e", 0.0563, 0.5714, 0.7833], ["Te", "4e", 0.4756, 0.1723, 0.1693]], "relaxed_in": "r²SCAN+rVV10", "starting_structure": "a calculated one from the Alexandria database"}, "values": {"r²SCAN_gap_without_the_coupling_eV": 1.59, "r²SCAN_gap_with_the_coupling_eV": 1.48, "valence_top_at": "near k = (0, 0, 0.08)", "conduction_bottom_at": "near k = (0.54, 0, −0.21)", "valence_spin_splitting_meV": 0, "valence_spin_splitting_coefficient_α_eV_Å": 0, "conduction_spin_splitting_meV": 0, "conduction_spin_splitting_coefficient_α_eV_Å": 0}, "ground_state": {"method": "r²SCAN+rVV10", "program": "dft", "energy_above_hull_meV_per_atom": 90, "magnetic_order": "none"}, "notes_on_the_results": {"notes": ["Without the coupling, neither edge is a threefold level that lies clear of the other bands, so no split-off energy is given.", "The remaining notes are on the crystal's structure and ground state.", "Another structure of this formula, one from Alexandria in space group P2_1/c too but with its atoms arranged differently, lies 84 meV per atom below the crystal."]}, "run_times": {"this_property": ["r²SCAN single point (16 atoms, 20 k-points): 25 s on 4 vCPUs (Intel Xeon).", "r²SCAN single point (16 atoms, 72 k-points): 7 s on 16 vCPUs (AMD EPYC).", "r²SCAN single point with band energies, 2 runs (16 atoms, 20 k-points): 15 s (bands at 35 k-points) and 32 s (bands at 95 k-points) on 16 vCPUs.", "r²SCAN single point with band energies (16 atoms, 20 k-points, bands at 14 k-points): 41 s on 4 vCPUs (Intel Xeon).", "r²SCAN+SOC single point with band energies (16 atoms, 20 k-points, with a search for the band edges over many further k-points): 21 s on 16 vCPUs (AMD EPYC).", "Together these used 24 vCPU-minutes."]}}